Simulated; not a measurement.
{"formula": "C19H9F6O3P", "space_group": "R-3c", "property": "point defect", "of": {"defect": "F vacancy"}, "method": {"name": "r²SCAN+rVV10 supercell at one k-point, searched from several starting structures in PBEsol, corrected for its size, and set against HSE06's band edges", "program": "VASP 6.6.1, with our DFT code for the band edges and the permittivity, and pydefect 0.10.1 for the correction", "known_error": "Seven anion vacancies' levels were 0.6 eV from measured ones on average; formation energies were 0.5 eV off for Schottky and Frenkel pairs, nearly all in halides, and a like calculation of neutral oxygen vacancies was 0.8 eV off."}, "notes": ["Charges from +3 to −1 were calculated, in a supercell of 76 atoms whose images lie 9.2 Å apart. There, at one mean-value k-point, away from Γ, VASP relaxed nine defect structures with PBEsol, and then, with r²SCAN+rVV10, the best at each charge that the defect held. A relaxation stops, often at its first step in the second functional, once it is predicted to gain under 4 meV more in the first or 8 meV in the second, and that gain is counted. One that runs out of steps may have up to 50 meV left. The size correction (after Kumagai and Oba) uses a static permittivity of 2.9 to 4.7 by axis.", "The remaining notes are on the crystal's structure and ground state.", "In a crystal of molecules, the gap in r²SCAN+rVV10 was typically 35 to 45% narrower than by G₀W₀ in our tests."], "caution": "Some of these results are doubtful; see the notes after them.", "values": {"stable_charges": null, "transition_levels": null, "formation_energy_with_fermi_level_at_valence_band_top_eV": null, "formation_energy_with_fermi_level_in_mid_gap_eV": null}, "structure": {"cell": {"a": 12.756, "c": 16.429}, "sites": [["C", "6a", 0, 0, 0.25], ["C", "18e", 0.1088, 0, 0.25], ["C", "18e", 0.3227, 0, 0.25], ["C", "36f", 0.0067, 0.4513, 0.9122], ["C", "36f", 0.1075, 0.2181, 0.7481], ["H", "18e", 0.4077, 0, 0.25], ["H", "36f", 0.0783, 0.5289, 0.5914], ["P", "6b", 0, 0, 0], ["O", "18e", 0.7828, 0, 0.25], ["F", "36f", 0.0511, 0.1192, 0.057]], "relaxed_in": "r²SCAN+rVV10", "starting_structure": "a measured one from the Crystallography Open Database"}, "ground_state": {"method": "r²SCAN+rVV10", "program": "our DFT code", "energy_above_hull_meV_per_atom": 194, "magnetic_order": "none"}, "notes_on_the_results": {"notes": ["The band edges are HSE06's, by our DFT code, 2.6 eV apart. Aligned by the mean electrostatic potential, HSE06's valence-band top lies 0.34 eV below r²SCAN+rVV10's, and its conduction-band bottom 0.24 eV above r²SCAN+rVV10's, whose gap is 2.00 eV with the supercell's settings. Unless it is said below, a deep level stays put while those edges move, so its depth changes by that edge's shift.", "The defect's levels aren't settled, since at a charge of +3 the whole cell rearranged. Started from the same rearrangement, the perfect supercell gains nothing that matters in PBEsol, so the rearrangement is the defect's own, and reaches too far for this cell.", "The study goes on without counting those runs of the defect, so none of the numbers below is settled. That leaves no calculated state at a charge of +3, though one there may be stable. It may lie far lower, so any formation energy below may be far too high, and any charge beyond those that were calculated is a guess. As the Fermi level rises through the gap, the defect's charge goes from +1 to 0. (+1/0) lies 1.73 eV above the valence-band top and 0.85 eV below the conduction-band bottom.", "At a charge of +1, its nearest P (at first 1.62 Å away) moves about 0.3 Å outwards. At a charge of 0, with one unpaired electron and 48% of the atoms' spin on one P, its nearest P (at first 1.62 Å away) moves about 0.05 Å inwards.", "Formation energy, not settled: 1.78 eV with the Fermi level in mid-gap (0.49 eV at the valence-band top and 2.22 eV at the conduction-band bottom), with a chemical potential, counted from the element at 0 K, of −3.18 eV for F, in equilibrium with elemental C, solid CH₄ from the Materials Project, solid (H₃O)F from the Materials Project, solid (H₃PO₄)₂·H₂O from the Materials Project and solid (H₃O)PF₆ (structure by analogy). By these energies the crystal can't form from F₂, H₂ and O₂ at 1000 K and 1 bar (−1.09 eV for F, −0.71 eV for H and −1.10 eV for O), so, of the growths that its competing phases allow, the one that needs the least of those gases is taken, whether or not it is the best. These energies put the crystal 194 meV per atom above its competing phases of other formulas, so it is taken as level with them, which narrows the chemical potentials' range or fixes them.", "At a charge of 0 the defect can capture a hole from the valence-band top, which frees 1.73 eV. Its luminescence isn't settled, since its levels aren't, so these numbers are only for information. The atoms then move, by 6.9 amu^½ Å in mass-weighted distance, and give 2.04 eV to phonons, which is more than that, so it gives off no light. Of that relaxation, 0.07 eV is the correction for the cell's size, mostly for the ions' polarisation beyond it. The motion and its forces are only those within the cell. By the forces that set off that motion, the phonons' mean energy is 46 meV, and so the Huang–Rhys factor is 44. The two states' parabolas cross 0.01 eV up, which is the classical barrier to capture without light. Any error in HSE06's gap passes into these energies.", "At a charge of +3 at least one starting structure didn't settle, or rearranged the whole cell, and is left out.", "The remaining notes are on the crystal's structure and ground state.", "Its volume ends 5% smaller than in the measured structure from which it began. The calculation leaves out thermal and zero-point expansion."]}, "run_times": {"this_property": ["Our DFT code, r²SCAN single point, 2 runs (76 atoms): 17 s (54 k-points) and 19 s (3×3×3 k-mesh) on 16 vCPUs (Intel Xeon).", "Our DFT code, r²SCAN single point with band energies, 3 runs (76 atoms): from 14 s (32 k-points, bands at 4 k-points) to 22 s (3×3×3 k-mesh, bands at 24 k-points) on 16 vCPUs (Intel Xeon), summing to 57 s.", "Our DFT code, HSE06 single point (76 atoms, 3×3×3 k-mesh): 2.5 min on 32 vCPUs (Intel Xeon).", "Our DFT code, r²SCAN DFPT Γ-point phonons, permittivity and Born charges with their ground state (76 atoms, 3×3×3 k-mesh, further k-points of its own for the field's response): 5.1 min on 16 vCPUs (Intel Xeon).", "pydefect, finite-size charge corrections, 10 runs: 2 to 4 s each on 4 vCPUs (Intel Xeon), summing to 28 s.", "Its runs, timed or not, include those on the perfect crystal, and any on an element, but not those behind its hull of competing phases."]}}